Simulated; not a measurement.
{"formula": "Ca2Rh4InGa3", "space_group": "P-4m2", "property": "plasma frequency and Fermi velocity", "method": {"name": "r²SCAN", "program": "The DFT code and BoltzTraP2 26.3.1", "known_error": "In our tests on 28 metals, its plasma frequencies missed the measured ones by 13% in the median and were mostly too high, most of all in the magnets Fe and FeSn, at 1.7 and 2.6 times the measured."}, "notes": ["BoltzTraP2 interpolated the bands from 660 irreducible k-points. The sums over the Fermi surface are at 300 K, without spin–orbit coupling. The plasma frequency is Drude's, unscreened. All electrons are taken to have one mean free path λ, which isn't calculated. Correlations that make electrons heavier are left out."], "structure": {"cell": {"a": 4.324, "c": 10.077}, "sites": [["Ca", "2g", 0, 0.5, 0.2306], ["Rh", "1a", 0, 0, 0], ["Rh", "1b", 0.5, 0.5, 0], ["Rh", "2g", 0, 0.5, 0.6401], ["In", "1c", 0.5, 0.5, 0.5], ["Ga", "1d", 0, 0, 0.5], ["Ga", "2g", 0, 0.5, 0.883]], "relaxed_in": "r²SCAN", "starting_structure": "a calculated one from the Alexandria database"}, "values": {"plasma_frequency_eV": 3.62, "rms_fermi_velocity_1e5_m_per_s": 5.16, "resistivity_times_mean_free_path_1e-16_ohm_m2": 20.2, "lowest_plasma_frequency_eV": 2.73, "highest_plasma_frequency_eV": 3.98, "resistivity_times_mean_free_path_along_best_axis_1e-16_ohm_m2": 16.9, "resistivity_times_mean_free_path_along_worst_axis_1e-16_ohm_m2": 33.2}, "ground_state": {"method": "r²SCAN", "program": "dft", "energy_above_hull_meV_per_atom": 30, "magnetic_order": "none"}, "notes_on_the_results": {"notes": ["The plasma frequency is 3.98 eV in the ab plane and 2.73 along c, with a root mean square of 3.62. On their own k-mesh, these sums have 0.35 states per eV and atom at the Fermi level.", "The resistivity times λ is 16.9 × 10⁻¹⁶ Ω m² in the ab plane and 33.2 along c, with a harmonic mean of 20.2."]}, "run_times": {"this_property": ["r²SCAN single point with band energies (10 atoms, 256 k-points, bands at 50 k-points): 26 s on 4 vCPUs (AMD EPYC).", "r²SCAN single point with band energies, 6 runs (10 atoms, 256 k-points): from 16 s (bands at 126 k-points) to 33 s (bands at 320 k-points) on 16 vCPUs (AMD EPYC), summing to 2.5 min.", "BoltzTraP2, band interpolation and Boltzmann transport, 4 runs (10 atoms, 8 bands): from 4 s (50 irreducible k-points) to 7 s (660 irreducible k-points) on 4 vCPUs (Intel Xeon), summing to 19 s.", "Together these used 44 vCPU-minutes."]}}